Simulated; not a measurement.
{"formula": "U3Ru4Al12", "space_group": "P6_3/mmc", "property": "Bader charges", "method": {"name": "r²SCAN, with Bader's analysis of the density", "program": "our DFT code", "known_error": "In our tests on over 100 crystals, our DFT code's and VASP's mean charges of an element differed by 0.01 e in the median, and by about 0.3 e at most, in perchlorates, where our DFT code's match a calculation with all the electrons."}, "notes": ["Sites are numbered by element in the order of the structure's list, and are given only where an element's atoms differ by 0.05 e or more.", "A Bader charge is not an oxidation state: in a salt it's usually smaller, and in an alloy it also counts how the atoms share the space.", "Our own script averages the atoms' charges, and gives any maximum of the density on a bond between two like atoms of a non-metal or metalloid to those atoms.", "Electrons between the atoms, as in an electride, count as an atom's unless the density has a maximum there.", "The values leave out spin–orbit coupling.", "The remaining notes are on the crystal's structure and ground state.", "A partly filled 5f shell has several states in r²SCAN, and a calculation can end in one that is up to 0.1 eV per atom above the lowest, with another gap and another ranking of the magnetic orders. In our tests, r²SCAN's volumes for metals with moments on uranium ran from 4% too small to 7% too large.", "DFT can miss strong correlation in the 5f bands of uranium, so the real states at the Fermi level may be quite different.", "r²SCAN can give a metal moments that are too large, or that the real one lacks, and can choose the wrong order."], "caution": "The crystal's structure or ground state is in some doubt; see the notes after the results.", "structure": {"cell": {"a": 8.821, "c": 9.428}, "sites": [["U", "6h", 0.1968, 0.3936, 0.25], ["Ru", "2a", 0, 0, 0], ["Ru", "6g", 0.5, 0, 0], ["Al", "2b", 0, 0, 0.25], ["Al", "4f", "1/3", "2/3", 0.011], ["Al", "6h", 0.562, 0.124, 0.25], ["Al", "12k", 0.1613, 0.3226, 0.5788]], "relaxed_in": "r²SCAN", "starting_structure": "a calculated one from the Open Quantum Materials Database"}, "values": {"mean_charges_e": {"U": 1.09, "Ru": -4.31, "Al": 1.16}, "charges_of_unlike_sites_e": {"Ru1": -4.7, "Ru2": -4.18, "Al1": 1.3, "Al2": 1.35, "Al3": 0.83, "Al4": 1.24}, "mean_basin_volumes_Å3": {"U": 22.1, "Ru": 33.1, "Al": 9.9}}, "ground_state": {"method": "r²SCAN", "program": "our DFT code", "energy_above_hull_meV_per_atom": 8, "magnetic_order": "antiferromagnetic"}, "notes_on_the_results": {"notes": ["The remaining notes are on the crystal's structure and ground state.", "The ground state's moments on uranium are the spins alone, without the orbital moments that spin–orbit coupling brings. The real moments on uranium, and their order, may be quite different, and in many such metals they vanish.", "In its magnetic order, a distortion shifts atoms by up to 0.05 Å, which is averaged out in the structure that is given."]}, "run_times": {"this_property": ["Our DFT code, r²SCAN single point with Bader charges (38 atoms, 6×6×6 k-mesh, spin-polarised): 28 min on 16 vCPUs (AMD EPYC)."]}}